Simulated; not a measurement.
{"formula": "Cs2RbCdF6", "space_group": "Fm-3m", "property": "orbital make-up of the electronic states", "method": {"name": "r²SCAN, with Löwdin's projections of the states", "program": "our DFT code", "known_error": "In our tests on 61 crystals, our DFT code and VASP agreed within 0.05 eV on a centre and 1 point on a share nine times in ten, but another choice of orbitals often changes a share by 10 to 60% of itself, and typically moves a centre by 0.1 eV, or by 0.3 for an early metal's d and 0.7 for a metal's p."}, "notes": ["Our DFT code projects the states on free atoms' orbitals, made orthogonal by Löwdin's method, and our own script averages over energy, so counts and shares are approximate.", "A shell's centre is the mean energy of the middle 80% of its filled states, over all its element's atoms, and its marks are the means around their 10% and 90% points. Its count includes its share of the bonds, so a formally empty shell has one too.", "What a shell has below the lowest energy that is counted, as in the 2s bands of N, O and F, is left out, so its count can be short.", "In our tests against measurement (in arXiv:1505.05245 and arXiv:2007.11150), r²SCAN put the d states of Zn and Cd 1.6 to 3.2 eV too high.", "Energies are from the Fermi level, and states are counted down to −12 eV, or −17 for Cs 5p, Rb 4p and Cd 4d. A shell may have gaps between its marks, so its centre is a mean and needn't be a level. Weight in a distant band can pull a mark far out, and the centre too.", "Densities of states are of both spins, and are converged to about 5%, except beside narrow peaks and in dips. Those at the Fermi level are averaged over about 0.1 eV, so beside a steep edge they take in its tail.", "The empty d shells of Cs and Rb aren't projected on, though those of Ca, Sr and Ba are. So the other atoms' figures take in part of that weight, and can read up to about a fifth higher than they would beside one of those three.", "The rest of the states lies in shells that aren't named, such as most elements' outer s, or in no orbital, as between the atoms. Most metals' empty p shells aren't projected on, so their neighbours' counts and shares take in part of that weight.", "These states are calculated without spin–orbit coupling, which would split Cs 5p and Rb 4p.", "The remaining notes are on the crystal's structure and ground state.", "Without a U, r²SCAN can turn an insulating oxide or halide with moments into a metal.", "r²SCAN can give a metal moments that are too large, or that the real one lacks, and can choose the wrong order."], "caution": "The crystal's structure or ground state is in some doubt; see the notes after the results.", "structure": {"cell": {"a": 9.477}, "sites": [["Cs", "8c", 0.25, 0.25, 0.25], ["Rb", "4a", 0, 0, 0], ["Cd", "4b", 0.5, 0.5, 0.5], ["F", "24e", 0.2754, 0, 0]], "relaxed_in": "r²SCAN", "starting_structure": "a calculated one from the Alexandria database"}, "values": {"filled_shells": {"Cs 5p": {"electrons_per_atom": 6.0, "centre_eV": -5.6, "lower_mark_eV": -5.9, "upper_mark_eV": -5.4}, "Rb 4p": {"electrons_per_atom": 5.9, "centre_eV": -7.54, "lower_mark_eV": -7.6, "upper_mark_eV": -6.1}, "Cd 4d": {"electrons_per_atom": 9.7, "centre_eV": -5.72, "lower_mark_eV": -6.2, "upper_mark_eV": -3.2}, "F 2p": {"electrons_per_atom": 5.7, "centre_eV": -1.66, "lower_mark_eV": -3.5, "upper_mark_eV": -1.0}}, "states_at_the_fermi_level_per_eV_per_atom": 0.56, "mean_states_per_eV_per_atom_in_ranges_from_the_fermi_level": {"−1.5 to 0 eV": 1.07, "−0.3 to 0 eV": 0.33, "0 to 0.3 eV": 0.33, "0 to 1.5 eV": 0.066}, "shares_at_the_fermi_level_percent": {"F 2p": 78, "Cd 4d": 19, "the rest": 3}, "states_at_the_fermi_level_per_eV_per_atom_of_its_element": {"Cd 4d": 1.04, "F 2p": 0.73}}, "ground_state": {"method": "r²SCAN", "program": "our DFT code", "energy_above_hull_meV_per_atom": 20, "magnetic_order": "ferromagnetic", "kind_of_order_is_decided_in_this_method": false}, "notes_on_the_results": {"notes": ["Within 1.5 eV of the Fermi level the density of states, per eV and atom and averaged over about 0.1 eV, is highest (5.23) at the lower end of that range. Within 1.5 eV of the Fermi level it is lowest (0.000) at the upper end of that range.", "The remaining notes are on the crystal's structure and ground state.", "The magnetic order is undecided, since the lowest states are too close to rank with confidence.", "The Cd ions lie on a symmetry axis and, by a rough count from the net moment, may have their d level partly filled. Uniform strains that split it led to no clearly lower state, but no run started from a Jahn–Teller distortion that alternates from ion to ion. So r²SCAN could have missed a gap that needs such a distortion, or an order of the orbitals or charges."]}, "run_times": {"this_property": ["Our DFT code, r²SCAN single point with density of states (10 atoms, 7×7×7 k-mesh, 12×12×12 k-mesh for the density of states, spin-polarised): 21 s on 16 vCPUs (Intel Xeon)."]}}